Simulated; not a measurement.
{"formula": "CsRbNpF6", "space_group": "P-31c", "property": "band gap", "method": {"name": "HSE06, without phonons or spin–orbit coupling", "program": "dft", "known_error": "We have no test on such magnets, and in our tests on four magnetic dioxides of actinides HSE06 missed the measured gap by 0.3 eV on average."}, "notes": ["Whether the gap is direct is judged in the zone of the magnetic cell, which is twice as large as the crystal's primitive cell and folds its bands.", "Spin–orbit coupling, which is left out, splits a partly filled f shell, and may change this gap markedly.", "The remaining notes are on the crystal's structure and ground state.", "A partly filled 5f shell has several states in r²SCAN, and a calculation can end in one that is up to 0.1 eV per atom above the lowest, with another gap and another ranking of the magnetic orders.", "The ground state's moments on neptunium are the spins alone, without the orbital moments that spin–orbit coupling brings. The real moments on neptunium, and their order, may be quite different, or they may vanish.", "r²SCAN puts the filled 5f levels of neptunium too high and the empty ones too low, so the real gap may be much wider than r²SCAN's, as it was by 1.5 to 2 eV in our tests of three dioxides.", "r²SCAN can choose the wrong magnetic order, or give one to a crystal that really has none."], "caution": "Some of these results are doubtful; see the notes after them.", "values": {"band_gap_eV": 4.19, "gap_type": "direct", "least_direct_gap_eV": 4.19, "band_gap_with_spin_orbit_eV": null}, "structure": {"cell": {"a": 6.943, "c": 10.726}, "sites": [["Cs", "2b", 0, 0, 0], ["Rb", "2c", "1/3", "2/3", 0.25], ["Np", "2d", "2/3", "1/3", 0.25], ["F", "12i", 0.0675, 0.4063, 0.6404]], "relaxed_in": "r²SCAN", "starting_structure": "a calculated one from the Alexandria database"}, "ground_state": {"method": "r²SCAN", "program": "dft", "energy_above_hull_meV_per_atom": 48, "band_gap_eV": 2.02, "band_gap_with_spin_orbit_eV": 1.95, "magnetic_order": "antiferromagnetic"}, "notes_on_the_results": {"notes": ["HSE06's state is the lower of two that were found with the d or f orbitals filled differently, by 8 meV per atom.", "HSE06 with spin–orbit coupling isn't set up here for magnets. The change that the coupling makes in r²SCAN would leave a gap of 4.13 eV, but what it does to this partly filled shell there needn't hold in HSE06."]}, "run_times": {"this_property": ["HSE06 single point with band energies, 2 runs (36 atoms, 12 k-points, bands at 6 k-points, spin-polarised): 19 to 20 min each on 32 vCPUs (Intel Xeon).", "PBEsol+U single point, 2 runs (36 atoms, 4 k-points, spin-polarised): 40 s to 1.8 min each on 4 vCPUs (Intel Xeon).", "PBEsol+U search for the lowest filling of the orbitals (36 atoms, 4 k-points, spin-polarised, light settings): 16 min on 4 vCPUs (Intel Xeon).", "Together these used 22 vCPU-hours."]}}